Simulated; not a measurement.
{"defect": "a vacancy of O", "passivant": "2 H", "place": "1.8 Å into the amorphous SiO₂ from interface 1, monolayer MoS₂ under amorphous SiO₂", "stack": "amorphous SiO₂ on monolayer MoS₂", "series": ["the passivants of one O vacancy (at O149, a vacancy of O) in a stack of amorphous SiO₂ on monolayer MoS₂, by the passivant"], "model": "The clean cell has 183 atoms and is 12.7 × 11.0 Å in the plane. It repeats 6 Å of monolayer MoS₂ and 16 Å of amorphous SiO₂, with no vacuum. The periodic stack alternates unstrained monolayer MoS₂ with amorphous SiO₂, whose outermost O atoms are 14 Å apart, across van der Waals gaps. The oxide's faces have 2.9 hydroxyl groups per nm². The oxide was melted and quenched alone, between flat walls, on the learned potential NEP89, and then annealed on the learned potential PET-MAD, while a restraint kept the film from polarising along the normal. This one was chosen from 8 that r²SCAN+rVV10 relaxed, by their energies, gaps, built-in fields and odd coordinations. r²SCAN+rVV10 aged it by keeping whichever of 84 local disturbances lowered it, and relaxed its atoms and its period. It is one model of many possible local structures.", "method": "Plane-wave PAW DFT in our DFT code, with waves that fade out about a cutoff of 510 eV and end at 561, the one k-point (¼, ¼, ¼) and 0.01 eV of Gaussian smearing. The meta-GGA r²SCAN and the screened hybrid HSE06 each relaxed all the atoms, at a fixed lattice. In this stack r²SCAN has rVV10 and HSE06 has D3(BJ), and the others have no dispersion. In the model that corrects for periodic images, the sheet has its bulk crystal's permittivities over one layer's spacing, and a further 0.6 Å of vacuum, with smoothed edges, parts it from the insulator on each side. That width was fitted to the far atoms' potentials in 58 charged states of such stacks with glasses, and in five with h-BN. The learned potential PET-MAD, which knows no charge, relaxed 48 starts of the bare defect and 54 with the passivant, and proposed their forms. Rough neutral single points, and then the relaxed states' orbitals, suggested which charges could be stable with the Fermi level between about -1.6 and 3.7 eV on HSE06's scale below. No charge past ±4 was tried, nor past ±2 in a cell that differs from the clean one only by an O atom or an added H. r²SCAN relaxed the likeliest forms, and any that were built by rule, with the charge +2, +1 or 0 when bare and +4, +2 or 0 with the passivant. In each charge that the bare defect or the passivated one held, it also relaxed any new form among the lowest two that another learned potential found from those forms and 32 or more distortions. For the bare and the passivated defect that search had two rounds, whose starts and forms are counted together, repeats included. The second had more and other distortions, and handed up to twice as many forms to r²SCAN. HSE06 relaxed the lowest of them, and further starts. Each charge's lowest state was then solved again with a free spin and a search for lower electronic states. A charge counts only if it stays at the defect, and its periodic images are removed by this study's own solution of Komsa and Pasquarello's model for layered dielectrics. The single points are only of the charges that HSE06 holds. So small a cell can't show a shallow level. A layer's band edges are calculated apart, in the same functional on a k-mesh, and lined up by the potential at its inner atoms. They are the bulk material's, and lack a thin layer's confinement, though a monolayer's are those of the lone sheet. A crystal's have r²SCAN's shift from spin–orbit coupling, which nothing else has, and a glass's lie in the tails of its bands. No energy has vibrations or temperature.", "known_errors": "Against 10 measured activation energies of H₂'s reaction with dangling bonds and of the H's loss, with zero-point terms, HSE06 was 0.35 eV off on average (16% of their size). That missed our marks, but beat predicting no change between like cases. The others' mean misses were: HISS 0.36 eV (17%), r²SCAN 0.39 eV (18%). At the Si and Ge of a channel, its barriers counted from H₂ in the gas were on average 0.33 eV too low (21%), and its energies to free an H atom 0.48 eV too high (18%). Some of the measured barriers count from H₂ dissolved in the oxide, which could move that first error by 0.1 eV (6%) either way. Those are all in Si, SiGe, SiC or SiO₂, and no other material's, passivant's or step's energy was checked. r²SCAN's anharmonic X–H stretches were on average 2.6% from 12 measured ones, some of them on free surfaces. That failed our check, as it did no better between like cases than predicting no change. Against 10 measured levels of dangling bonds at Si and SiC under SiO₂, HSE06 was 0.58 eV off on average (28% of the gap). That failed our check, as it did no better between like cases than predicting no change. On Si its +1/0 levels were on average 0.31 eV too low (28%), and its 0/−1 levels 0.13 eV too high (12%). On SiC those of a C adatom over a second-layer C, which may not be the measured centre, were 2.01 eV too high (62%). Against 46 measured levels of main-group defects in bulk crystals, placed in the middle of such stacks' channels, HSE06 gave a value for 43, and was 0.13 eV off on average (7% of the gap). That missed our marks, but beat predicting no change between like cases. Against 24 measured levels of transition metals placed likewise, HSE06 was 0.18 eV off on average (13% of the gap). That passed our check. Against 9 measured levels in insulators, which are less surely assigned, HSE06 gave a value for 7, and was 0.54 eV off on average (8% of the insulator's calculated gap), mostly too low. That missed our marks, but beat predicting no change between like cases. Against 36 measured valence offsets at insulators, HSE06 was 0.73 eV off on average (36% of their size), mostly too low. That missed our marks, but beat predicting no change between like cases. HSE06's isotropic hyperfine couplings were a median of 22% from 9 measured ones. That missed our marks, but beat predicting no change between like cases. This stack's HSE06 barrier for holes from MoS₂ into amorphous SiO₂, as a mean over its interfaces, is 1.17 eV (30%) under one laboratory's measurement. A 4×4 k-mesh moved r²SCAN's formation energies of seven defects by up to 0.03 eV (about 1%) in a stack on Si that is 12 Å wide, and a Si vacancy's by 0.18 eV (about 5%) in one of 11 Å. The search for forms had one round unless the method says two, and it can miss a lower one, above all in a glass. After one round, a harder search put some charge over 0.1 eV lower in r²SCAN in 18 of 70 random defects, by 0.55 eV on average (19% of those formation energies) and up to 1.3. After two, a third round did so in 8 of 50 others, by 0.47 eV on average (23% of those formation energies) and up to 1.0. A state with fewer than two unpaired electrons had our DFT code's light search for lower electronic states, and its standard one lowered none of 180 such states. In 139 defects, VASP's r²SCAN levels on the same structures differed by 0.02 eV on average (0.8% of the first layer's HSE06 gap). In 73 cases drawn at random, a wider search from another seed found a passivated form over 0.1 eV lower in r²SCAN for 21, by up to 3.44 eV (74% of its binding energy). In 69 cases, VASP's r²SCAN binding energy on the same structures differed by 0.03 eV on average (0.5%).", "notes": ["In HSE06's charge +4 the passivant has left the vacancy's neighbours, and bonds only to O132 and S13. That charge's energies and levels are those of the open vacancy with the passivant beside it.", "In HSE06's charge +2 the passivant has left the vacancy's neighbours, and bonds only to O106 and O98. That charge's energies and levels are those of the open vacancy with the passivant beside it.", "The lone interstitial: In HSE06's charge +1 it brings the new bond O174–H184. In HSE06's charge −1 it brings the new bond Si66–H184.", "At a level outside the gap of monolayer MoS₂, one of the two charges would in time give its carrier to those bands. It stays at the defect here, since this thin cell's gap is wider or its own atoms hold it.", "Bare: In HSE06's charge +2 and +1 the whole sheet has slid along the film, as only so small a cell allows. That is in its energy.", "Bare: The defect may have further levels in its own layer's wider gap, since a charge whose orbital lies in the bands of monolayer MoS₂ can't be kept on it here.", "With the passivant: In HSE06's charge +4 the whole sheet has slid along the film, as only so small a cell allows. That is in its energy.", "With the passivant: In HSE06 the far atoms' potential fits the model of charge +4 poorly, so its correction is less sure.", "With the passivant: The defect may have further levels in its own layer's wider gap, since a charge whose orbital lies in the bands of monolayer MoS₂ can't be kept on it here.", "The interstitial H that some binding energies count from isn't at the named place in every charge. In HSE06 its charge −1 lies 7.2 Å into the amorphous SiO₂.", "Bare: In HSE06's charge +2 and +1 the atoms that have moved or rebonded reach nearly or right across the cell, so that form may need its own periodic images. "], "conventions": "Edges, levels and orbitals count from each functional's own valence edge of monolayer MoS₂, where that layer comes nearest to the bare defect, though a lone interstitial inside that layer counts from the edge at its own place. A built-in field makes that edge vary with depth, which moves any energy that changes the charge. A binding energy is what it takes to remove the passivant, and a reaction energy is negative where passivation gives energy off. An energy at an edge or at mid-gap has the Fermi level there in monolayer MoS₂, and each defect in its lowest held charge. Atoms keep their numbers in the clean stack, added ones follow those, and z runs across the layers. Each near atom is at its periodic image nearest the defect, so a bond may cross the cell's edge. An IAO charge is an atom's charge in our DFT code's intrinsic atomic orbitals.", "band_edges_eV": {"HSE06": {"monolayer MoS₂": {"valence": 0.0, "conduction": 2.12}, "amorphous SiO₂": {"valence": -2.71, "conduction": 4.76}}, "HISS": {"monolayer MoS₂": {"valence": 0.0, "conduction": 2.14}, "amorphous SiO₂": {"valence": -3.34, "conduction": 5.21}}, "TASK": {"monolayer MoS₂": {"valence": 0.0, "conduction": 1.76}, "amorphous SiO₂": {"valence": -2.32, "conduction": 6.17}}, "r²SCAN": {"monolayer MoS₂": {"valence": 0.0, "conduction": 1.73}, "amorphous SiO₂": {"valence": -2.07, "conduction": 4.17}}}, "binding_energy_eV": {"against 2 free H atoms": {"with both in charge +2": {"HSE06": 3.33, "HISS": 3.46, "r²SCAN": 3.36}, "with both in charge 0": {"HSE06": 6.3, "HISS": 6.29, "r²SCAN": 6.43}, "at the valence edge": {"HSE06": 5.27, "HISS": 5.55, "r²SCAN": 5.95}, "at mid-gap": {"HSE06": 6.3, "HISS": 6.29, "r²SCAN": 6.43}, "at the conduction edge": {"HSE06": 6.3, "HISS": 6.29, "r²SCAN": 6.43}}, "against 2 separate atoms of interstitial H, as found at one place 5.1 Å into the amorphous SiO₂": {"at mid-gap, where HSE06 gives that the charge +1": {"HSE06": 3.47, "r²SCAN": 3.69}, "at the conduction edge, where HSE06 gives that the charge −1": {"HSE06": 4.67, "r²SCAN": 4.86}}}, "reaction_energy_at_mid-gap_eV": {"exchanging atoms with H₂ molecules": {"HSE06": -1.77, "HISS": -1.77, "r²SCAN": -1.76}}, "effect on the gap of monolayer MoS₂": {"bare, it has a deep level in the gap; with the passivant, it is neutral across the gap": ["HSE06", "HISS", "r²SCAN"], "bare, it is neutral across the gap; with the passivant, it is neutral across the gap": ["TASK"]}, "lowest_held_charges_as_the_Fermi_level_rises_through_that_gap": {"bare": {"HSE06": ["+2", "0"], "HISS": ["+2", "0"], "TASK": ["0"], "r²SCAN": ["+2", "0"]}, "passivated": {"HSE06": ["0"], "HISS": ["0"], "TASK": ["0"], "r²SCAN": ["0"]}}, "charge_transition_levels_eV": {"bare": {"+2/+1, which are never the lowest together in HSE06": {"HISS": 1.18, "TASK": 0.14, "r²SCAN": 0.99}, "+2/0": {"HSE06": 0.52, "HISS": 0.37, "TASK": -0.46, "r²SCAN": 0.24}, "+1/0, which are never the lowest together in HSE06": {"HSE06": -0.38, "HISS": -0.43, "TASK": -1.06, "r²SCAN": -0.51}}, "passivated": {"+2/0, which are never the lowest together in HSE06": {"HSE06": -0.97, "HISS": -1.04, "TASK": -1.9, "r²SCAN": -1.29}}}, "agreement_of_the_functionals": {"spread_of_the_binding_energy_at_mid-gap": "0.14 eV, or 2% of HSE06's binding energy", "all_give_the_reaction_with_the_elements_one_sign": true}, "bare_at_mid-gap_in_HSE06": [{"charge": "0", "net_spin_moment_mu_B": 0, "atoms": [{"atom": "Si71", "bonds_angstrom": {"O106": 1.618, "O136": 1.647, "O141": 1.662, "Si75": 2.351}, "bond_angles_degrees": [88.2, 101.2, 107.3, 107.8, 109.9, 138.2], "iao_charge": 1.36, "iao_charge_in_the_clean_stack": 1.83}, {"atom": "Si75", "bonds_angstrom": {"O163": 1.615, "O124": 1.634, "O98": 1.657, "Si71": 2.351}, "bond_angles_degrees": [86.6, 104.9, 109.0, 110.0, 112.7, 129.0], "iao_charge": 1.38, "iao_charge_in_the_clean_stack": 1.81}], "distances_across_the_defect_angstrom": {"Si71–Si75": 2.35}, "new_bonds_angstrom": {"Si71–Si75": 2.35}, "largest_move_of_a_host_atom_angstrom": {"within 5 Å": 0.74, "beyond": 0.21}, "localised_orbitals": [{"eV": -1.65, "spin": "both", "filling": 1.0, "share_on_the_near_atoms": 0.7, "largest_shares": {"Si71": 0.17, "Si75": 0.17, "O141": 0.08, "O136": 0.07}}], "included_correction_for_periodic_images_eV": 0.0}], "passivated_in_HSE06": [{"charge": "+4", "net_spin_moment_mu_B": 0, "atoms": [{"atom": "H184", "bonds_angstrom": {"O132": 0.973}, "iao_charge": 0.46}, {"atom": "H185", "bonds_angstrom": {"S13": 1.359}, "iao_charge": 0.18}, {"atom": "Si71", "bonds_angstrom": {"O106": 1.576, "O136": 1.577, "O141": 1.63, "O112": 1.804}, "bond_angles_degrees": [99.2, 101.4, 109.2, 111.7, 114.4, 118.9], "iao_charge": 1.84, "iao_charge_in_the_clean_stack": 1.83}, {"atom": "Si75", "bonds_angstrom": {"O124": 1.582, "O163": 1.586, "O98": 1.623, "S4": 2.318}, "bond_angles_degrees": [96.4, 104.3, 106.2, 107.3, 121.1, 122.5], "iao_charge": 1.68, "iao_charge_in_the_clean_stack": 1.81}], "distances_across_the_defect_angstrom": {"Si71–Si75": 4.98}, "new_bonds_angstrom": {"S4–Si75": 2.32, "S13–H185": 1.36, "Si71–O112": 1.8, "O132–H184": 0.97}, "largest_move_of_a_host_atom_angstrom": {"within 5 Å": 3.01}, "included_correction_for_periodic_images_eV": 1.95}, {"charge": "+2", "net_spin_moment_mu_B": 0, "atoms": [{"atom": "H184", "bonds_angstrom": {"O106": 0.982}, "iao_charge": 0.44}, {"atom": "H185", "bonds_angstrom": {"O98": 0.991}, "iao_charge": 0.43}, {"atom": "Si71", "bonds_angstrom": {"O136": 1.602, "O141": 1.638, "O106": 1.75, "Si75": 2.381}, "bond_angles_degrees": [89.8, 103.3, 106.9, 107.1, 111.8, 135.4], "iao_charge": 1.37, "iao_charge_in_the_clean_stack": 1.83}, {"atom": "Si75", "bonds_angstrom": {"O163": 1.583, "O124": 1.597, "O98": 1.828, "Si71": 2.381}, "bond_angles_degrees": [79.3, 92.7, 102.3, 115.6, 120.6, 123.6], "iao_charge": 1.38, "iao_charge_in_the_clean_stack": 1.81}], "distances_across_the_defect_angstrom": {"Si71–Si75": 2.38}, "new_bonds_angstrom": {"Si71–Si75": 2.38, "O98–H185": 0.99, "O106–H184": 0.98}, "largest_move_of_a_host_atom_angstrom": {"within 5 Å": 0.95, "beyond": 0.44}, "included_correction_for_periodic_images_eV": 0.7}, {"charge": "0", "net_spin_moment_mu_B": 0, "atoms": [{"atom": "H184", "bonds_angstrom": {"Si75": 1.467}, "iao_charge": -0.17}, {"atom": "H185", "bonds_angstrom": {"Si71": 1.466}, "iao_charge": -0.17}, {"atom": "Si71", "bonds_angstrom": {"H185": 1.466, "O106": 1.607, "O136": 1.634, "O141": 1.639}, "bond_angles_degrees": [106.3, 108.6, 109.3, 110.2, 110.7, 111.8], "iao_charge": 1.58, "iao_charge_in_the_clean_stack": 1.83}, {"atom": "Si75", "bonds_angstrom": {"H184": 1.467, "O163": 1.618, "O124": 1.632, "O98": 1.638}, "bond_angles_degrees": [104.1, 108.5, 110.1, 110.6, 111.0, 112.2], "iao_charge": 1.54, "iao_charge_in_the_clean_stack": 1.81}], "distances_across_the_defect_angstrom": {"Si71–Si75": 3.98}, "new_bonds_angstrom": {"Si71–H185": 1.47, "Si75–H184": 1.47}, "largest_move_of_a_host_atom_angstrom": {"within 5 Å": 1.39, "beyond": 0.13}, "included_correction_for_periodic_images_eV": 0.0, "near_atoms_angstrom": {"Si75": [-1.68, -0.21, 0.27], "O124": [-1.24, 1.24, -0.35], "H185": [1.83, 0.25, -0.36], "O98": [-0.86, -0.3, 1.68], "O163": [-1.19, -1.37, -0.74], "Si71": [2.23, -0.26, 0.95], "O141": [1.39, -1.61, 1.34], "Si53": [0.06, -1.51, 2.25], "H178": [-1.55, -2.26, -0.69], "Si60": [-1.25, 2.61, 0.51], "O136": [1.89, 0.84, 2.11], "O156": [-0.03, 2.6, 1.56], "H184": [-3.13, -0.26, 0.51], "S4": [-0.12, -0.01, -3.42], "Si56": [1.22, 2.25, 2.51], "O106": [3.8, -0.6, 0.91], "O152": [-2.71, 2.7, 1.2], "O148": [-2.99, 3.08], "S10": [3.05, -0.02, -3.42], "Si49": [-2.33, -2.96, 2.97], "O159": [6.21, 0.42]}}], "hydrogen's_vibrations_in_r²SCAN": {"charge": "0", "stretches_with_only_that_bond's_atoms_moving_per_cm": [{"bond": "Si71–H185", "length_angstrom": 1.469, "with_H": {"harmonic": 2290, "anharmonic_fundamental": 2224}, "with_D": {"harmonic": 1648, "anharmonic_fundamental": 1613}}], "harmonic_modes_of_its_H_with_all_other_atoms_held_per_cm": [811, 814, 826, 843, 2249, 2254], "their_zero_point_energy_eV": {"H": 0.483, "D": 0.342}}, "higher_forms_with_the_passivant": {"charge +4": {"r²SCAN": [{"eV_higher": 0.24, "net_spin_moment_mu_B": 0, "new_bonds_angstrom": {"S4–Si75": 2.32, "S13–H185": 1.35, "Si71–O112": 1.8, "O132–H184": 0.98}}, {"eV_higher": 0.51, "net_spin_moment_mu_B": 0, "new_bonds_angstrom": {"S4–Si75": 2.34, "S13–H184": 1.35, "Si71–O112": 1.77, "O156–H185": 1.01}}, {"eV_higher": 1.47, "net_spin_moment_mu_B": 0, "new_bonds_angstrom": {"S4–Si75": 2.25, "Si71–O112": 1.72, "O141–H185": 0.98, "O156–H184": 0.99}}, {"eV_higher": 2.4, "net_spin_moment_mu_B": 0, "new_bonds_angstrom": {"S4–Si75": 2.27, "Si71–O112": 1.7, "O141–H184": 0.98}}]}, "charge +2": {"r²SCAN": [{"eV_higher": 0.26, "net_spin_moment_mu_B": 0, "new_bonds_angstrom": {"Si71–Si75": 2.39, "O98–H184": 0.99, "O141–H185": 0.99}}]}, "charge 0": {"r²SCAN": [{"eV_higher": 0.06, "net_spin_moment_mu_B": 0, "new_bonds_angstrom": {"Si71–H184": 1.47, "Si75–H185": 1.47}}, {"eV_higher": 2.21, "net_spin_moment_mu_B": 0, "new_bonds_angstrom": {"Si56–Si71": 2.47, "Si75–H185": 1.47, "O136–H184": 0.97}, "broken_bonds_angstrom": {"Si56–O136": 3.03}}]}}, "run_times": ["r²SCAN relaxation in our DFT code, 49 runs (182 to 184 atoms): 63 to 1,549 s each on 16 vCPUs (AMD EPYC, AMD EPYC 9755, AMD EPYC 9R45, Intel Xeon, Intel Xeon 6975P-C, Intel Xeon Platinum 8488C).", "search of the defect's forms with the learned potential PET-MAD, 6 runs (182 to 184 atoms): 230 to 431 s each on 16 vCPUs (AMD EPYC, Intel Xeon).", "r²SCAN single point with a search for lower states in our DFT code, 7 runs (182 to 184 atoms): 199 to 716 s each on 16 vCPUs (AMD EPYC, AMD EPYC 9755, Intel Xeon).", "r²SCAN rough single points on the proposed forms in our DFT code, 15 runs (182 to 184 atoms): 19 to 239 s each on 16 vCPUs (AMD EPYC, AMD EPYC 9755, Intel Xeon, Intel Xeon Platinum 8488C).", "relaxations with a learned potential, and not DFT, 16 runs (182 to 184 atoms): 6 to 17 s each on one shared H100.", "HSE06 relaxation in our DFT code, 7 runs (182 to 184 atoms): 324 to 2,101 s each on 16 vCPUs (AMD EPYC, AMD EPYC 9755, Intel Xeon).", "HSE06 single point with a search for lower states in our DFT code, 4 runs (182 to 183 atoms): 909 to 1,366 s each on 16 vCPUs (AMD EPYC, Intel Xeon).", "HISS single point with a search for lower states in our DFT code, 4 runs (182 to 183 atoms): 1,029 to 2,107 s each on 16 vCPUs (AMD EPYC, Intel Xeon).", "TASK single point with a search for lower states in our DFT code, 4 runs (182 to 183 atoms): 193 to 707 s each on 16 vCPUs (AMD EPYC, Intel Xeon).", "r²SCAN relaxation in our DFT code, 20 runs (183 to 184 atoms): 12 to 23 s each on one H100.", "r²SCAN single point with a search for lower states in our DFT code, 3 runs (184 atoms): 18 s each on one H100.", "HSE06 relaxation in our DFT code, 3 runs (184 atoms): 17 to 23 s each on one H100.", "HSE06 single point with a search for lower states in our DFT code, 6 runs (184 atoms): 32 to 36 s each on one H100.", "HISS single point with a search for lower states in our DFT code, 3 runs (184 atoms): 56 to 58 s each on one H100.", "TASK single point with a search for lower states in our DFT code, 3 runs (184 atoms): 17 to 18 s each on one H100.", "r²SCAN displacements of hydrogen in our DFT code (184 atoms): 614 s on 16 vCPUs (AMD EPYC 9755)."]}